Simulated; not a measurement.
{"formula": "C13H18BrNO2S", "space_group": "P-1", "property": "Bader charges", "method": {"name": "r²SCAN+rVV10, with Bader's analysis of the density", "program": "our DFT code", "known_error": "In our tests on over 100 crystals, our DFT code's and VASP's mean charges of an element differed by 0.01 e in the median, and by about 0.3 e at most, in perchlorates, where our DFT code's match a calculation with all the electrons."}, "notes": ["Sites are numbered by element in the order of the structure's list, and are given only where an element's atoms differ by 0.05 e or more.", "A Bader charge is not an oxidation state: in a salt it's usually smaller, and in an alloy it also counts how the atoms share the space.", "Our own script averages the atoms' charges, and gives any maximum of the density on a bond between two like atoms of a non-metal or metalloid to those atoms.", "The remaining notes are on the crystal's structure and ground state.", "In a crystal of molecules, the gap in r²SCAN+rVV10 was typically 35 to 45% narrower than by G₀W₀ in our tests."], "structure": {"cell": {"a": 6.687, "b": 9.168, "c": 11.466, "alpha": 75.54, "beta": 79.87, "gamma": 87.85}, "sites": [["C", "2i", 0.0177, 0.1275, 0.2109], ["C", "2i", 0.0225, 0.8202, 0.589], ["C", "2i", 0.0658, 0.2264, 0.5074], ["C", "2i", 0.0987, 0.1703, 0.3008], ["C", "2i", 0.0979, 0.4512, 0.857], ["C", "2i", 0.136, 0.3665, 0.7562], ["C", "2i", 0.1892, 0.9049, 0.7692], ["C", "2i", 0.2292, 0.8552, 0.5704], ["C", "2i", 0.2937, 0.5243, 0.8663], ["C", "2i", 0.3131, 0.8976, 0.6595], ["C", "2i", 0.303, 0.249, 0.7754], ["C", "2i", 0.4573, 0.4061, 0.8919], ["C", "2i", 0.4968, 0.3137, 0.7978], ["H", "2i", -0.0188, 0.5362, 0.8375], ["H", "2i", 0.0212, 0.3415, 0.5106], ["H", "2i", 0.0095, 0.154, 0.5978], ["H", "2i", -0.0024, 0.311, 0.7504], ["H", "2i", 0.0381, 0.374, 0.9449], ["H", "2i", 0.116, 0.1197, 0.1267], ["H", "2i", 0.0787, 0.1343, 0.9213], ["H", "2i", 0.1825, 0.4466, 0.6678], ["H", "2i", 0.2313, 0.2224, 0.4898], ["H", "2i", 0.2592, 0.1974, 0.2841], ["H", "2i", 0.2665, 0.586, 0.9375], ["H", "2i", 0.3251, 0.8478, 0.4853], ["H", "2i", 0.3398, 0.202, 0.6953], ["H", "2i", 0.3474, 0.6067, 0.7803], ["H", "2i", 0.4098, 0.3259, 0.9807], ["H", "2i", 0.3939, 0.7754, 0.1799], ["H", "2i", 0.4737, 0.923, 0.6457], ["H", "2i", 0.4002, 0.5432, 0.1033], ["O", "2i", 0.1942, 0.8646, 1.0016], ["O", "2i", 0.5113, 0.9506, 0.852], ["N", "2i", 0.2287, 0.1276, 0.8845], ["S", "2i", 0.2941, 0.9549, 0.8849], ["Br", "2i", 0.3689, 0.5573, 0.3616]], "relaxed_in": "r²SCAN+rVV10", "starting_structure": "a measured one from the Crystallography Open Database"}, "values": {"mean_charges_e": {"C": 0.01, "H": 0.06, "O": -1.39, "N": -1.42, "S": 3.19, "Br": -0.21}, "charges_of_unlike_sites_e": {"C1": -0.03, "C2": 0.0, "C3": -0.01, "C4": -0.02, "C5": 0.02, "C6": 0.02, "C7": -0.22, "C8": -0.03, "C9": 0.02, "C10": -0.03, "C11": 0.37, "C12": 0.03, "C13": -0.01, "H1": 0.01, "H2": 0.04, "H3": 0.03, "H4": 0.02, "H5": 0.0, "H6": 0.1, "H7": 0.49, "H8": 0.02, "H9": 0.02, "H10": 0.07, "H11": 0.01, "H12": 0.05, "H13": 0.03, "H14": 0.01, "H15": 0.03, "H16": 0.1, "H17": 0.07, "H18": 0.02}, "mean_basin_volumes_Å3": {"C": 9.4, "H": 6.5, "O": 17.9, "N": 13.0, "S": 5.5, "Br": 37.1}}, "ground_state": {"method": "r²SCAN+rVV10", "program": "our DFT code", "energy_above_hull_meV_per_atom": 175, "magnetic_order": "none"}, "notes_on_the_results": {"notes": ["The remaining notes are on the crystal's structure and ground state.", "Its volume ends 10% smaller than in the measured structure from which it began. The calculation leaves out thermal and zero-point expansion."]}, "run_times": {"this_property": ["Our DFT code, r²SCAN+rVV10 single point with Bader charges (72 atoms, 60 k-points): 24 s on 16 vCPUs (AMD EPYC)."]}}